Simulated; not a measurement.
{"formula": "Ag7Al3", "space_group": "Pm", "property": "orbital make-up of the electronic states", "method": {"name": "r²SCAN, with Löwdin's projections of the states", "program": "our DFT code", "known_error": "In our tests on 61 crystals, our DFT code and VASP agreed within 0.05 eV on a centre and 1 point on a share nine times in ten, but another choice of orbitals often changes a share by 10 to 60% of itself, and typically moves a centre by 0.1 eV, or by 0.3 for an early metal's d and 0.7 for a metal's p."}, "notes": ["Our DFT code projects the states on free atoms' orbitals, made orthogonal by Löwdin's method, and our own script averages over energy, so counts and shares are approximate.", "A shell's centre is the mean energy of the middle 80% of its filled states, over all its element's atoms, and its marks are the means around their 10% and 90% points. Its count includes its share of the bonds, so a formally empty shell has one too.", "Energies are from the Fermi level, and states are counted down to −12 eV, or −17 for Al 3p. A shell may have gaps between its marks, so its centre is a mean and needn't be a level. Weight in a distant band can pull a mark far out, and the centre too.", "Densities of states are of both spins, and are converged to about 5%, except beside narrow peaks and in dips. Those at the Fermi level are averaged over about 0.1 eV, so beside a steep edge they take in its tail.", "The remaining notes are on the crystal's structure and ground state.", "The crystal's structure is within 0.1 Å of space group Amm2."], "caution": "Some of these results are doubtful; see the notes after them.", "structure": {"cell": {"a": 4.015, "b": 4.047, "c": 10.428, "beta": 100.92}, "sites": [["Ag", "1a", 0, 0, 0], ["Ag", "1a", 0.1954, 0, 0.3935], ["Ag", "1a", 0.3947, 0, 0.7895], ["Ag", "1a", 0.6009, 0, 0.2025], ["Ag", "1b", 0.2931, 0.5, 0.5852], ["Ag", "1b", 0.4984, 0.5, 0.9968], ["Ag", "1b", 0.8943, 0.5, 0.7884], ["Al", "1a", 0.799, 0, 0.5979], ["Al", "1b", 0.0945, 0.5, 0.1888], ["Al", "1b", 0.6963, 0.5, 0.3943]], "relaxed_in": "r²SCAN", "starting_structure": "a calculated one from the Alexandria database"}, "values": {"filled_shells": {"Ag 4d": {"electrons_per_atom": 9.8, "centre_eV": -5.33, "lower_mark_eV": -6.6, "upper_mark_eV": -3.9}, "Al 3p": {"electrons_per_atom": 2.5, "centre_eV": -3.85, "lower_mark_eV": -7.5, "upper_mark_eV": -0.6}}, "states_at_the_fermi_level_per_eV_per_atom": 0.25, "mean_states_per_eV_per_atom_in_ranges_from_the_fermi_level": {"−1.5 to 0 eV": 0.28, "−0.3 to 0 eV": 0.27, "0 to 0.3 eV": 0.26, "0 to 1.5 eV": 0.27}, "shares_at_the_fermi_level_percent": {"Al 3p": 43, "Ag 4d": 13, "the rest": 44}, "states_at_the_fermi_level_per_eV_per_atom_of_its_element": {"Ag 4d": 0.048, "Al 3p": 0.36}}, "ground_state": {"method": "r²SCAN", "program": "our DFT code", "energy_above_hull_meV_per_atom": 39, "magnetic_order": "none"}, "notes_on_the_results": {"notes": ["Within 1.5 eV of the Fermi level the density of states, per eV and atom and averaged over about 0.1 eV, is highest (0.34) at +1.30 eV. Within 1.5 eV of the Fermi level it is lowest (0.22) at +0.70 eV.", "The rest of the states lies in shells that aren't named, such as most elements' outer s, or in no orbital, as between the atoms. At the Fermi level it is so large that the named shells are a poor description. Most metals' empty p shells aren't projected on, so their neighbours' counts and shares take in part of that weight.", "The remaining notes are on the crystal's structure and ground state.", "Another structure of this formula, one from Alexandria in space group C2/m, lies 11 meV per atom below the crystal."]}, "run_times": {"this_property": ["Our DFT code, r²SCAN single point with density of states (10 atoms, 324 k-points, 1,904-point k-mesh for the density of states): 61 s on 16 vCPUs (AMD EPYC)."]}}